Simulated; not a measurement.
{"formula": "Co3Ir2Pt2", "space_group": "C2/m", "property": "Mössbauer parameters", "of": {"nucleus": "193Ir"}, "method": {"name": "r²SCAN", "program": "dft", "known_error": "These runs use the DFT code's usual PAW data, as the ground state did."}, "notes": ["The hyperfine field rests on the calculated magnetic order, leaves out its orbital and dipolar parts, which can be as large, and isn't given as a value. It has hardly been tested at this nucleus, and may be several times off.", "Spin–orbit coupling is left out, which can move the gradients at and beside Ir and Pt. In our tests it moved some heavy elements' by next to nothing, and Bi's in Bi₂Se₃ by over half.", "The gradients are those of the magnetic state, whose order, uneven filling of the orbitals or slight distortion can give a site a gradient or an asymmetry that the structure's symmetry forbids.", "Where the asymmetry is near 1, the signs and Vzz's axis say little.", "The line was fitted to shifts from −2.26 to +0.26 mm/s, so one outside that range may be further off.", "The remaining notes are on the crystal's structure and ground state.", "r²SCAN puts the magnetic metals Cr, Fe and Co too low in energy beside many of their compounds, so one that has been made can seem unstable, most of all where that element is among its competing phases.", "r²SCAN can give a metal moments that are too large, or that the real one lacks, and can choose the wrong order."], "values": {"sites": {"Ir": {"isomer_shift_mm_per_s": 0.29, "quadrupole_splitting_mm_per_s": 0.5, "Vzz_1e21_V_per_m2": 2.85, "asymmetry": 0.91, "Vzz_axis": "at 14° to its shortest bond (to Ir)", "contact_hyperfine_field_T": null}}}, "structure": {"cell": {"a": 8.374, "b": 3.811, "c": 5.911, "beta": 97.99}, "sites": [["Co", "2a", 0, 0, 0], ["Co", "4i", 0.4295, 0, 0.2945], ["Ir", "4i", 0.1387, 0, 0.4289], ["Pt", "4i", 0.2906, 0, 0.8617]], "relaxed_in": "r²SCAN", "starting_structure": "a calculated one from the Alexandria database"}, "ground_state": {"method": "r²SCAN", "program": "dft", "energy_above_hull_meV_per_atom": 77, "magnetic_order": "ferromagnetic"}, "notes_on_the_results": {"notes": ["The parameters are for atoms at rest. Velocities are for the γ ray of 73 keV. The splitting has the sign of eQVzz, for the ground level's tabulated quadrupole moment Q of +751 mb (Stone, IAEA, INDC(NDS)-0833, 2021).", "At Ir the calculation gives a contact hyperfine field of −75.2 T, counted as positive along the crystal's net spin moment.", "By Löwdin's projections in the DFT code, Ir's d orbitals hold 8.00 electrons, and dxy + dx²−y² − (dxz + dyz)/2 − dz² is +0.09, with z along the axis of Vzz. These counts move charge from anions to cations, so they compare only between sites with like neighbours, and to about 0.03 electron. A positive imbalance makes Vzz more positive, but uneven p orbitals, which aren't counted, often outweigh it.", "The isomer shift is against Ir metal, from the density at the nucleus by a straight line that is fitted to the measured shifts of 7 sites. So few sites make the known error itself unsure, and five of them are complex ions, which we calculated in salts of our own choice."]}, "run_times": {"this_property": ["r²SCAN single point with electric field gradients (7 atoms, 4,608 k-points, spin-polarised): 5.0 min on 16 vCPUs (Intel Xeon).", "r²SCAN single point with electric field gradients on a coarser k-mesh as a check (7 atoms, 2,160 k-points, spin-polarised): 1.7 min on 16 vCPUs (Intel Xeon).", "r²SCAN single point (7 atoms, 1,120 k-points, spin-polarised): 91 s on 16 vCPUs (Intel Xeon).", "Together these used 2.2 vCPU-hours."]}}